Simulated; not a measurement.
{"formula": "Ba2YCoO5", "space_group": "P2_1", "property": "band gap", "method": {"name": "HSE06, without phonons or spin–orbit coupling", "program": "dft", "known_error": "In our tests on 44 magnetic insulators of 3d metals, HSE06 missed the measured gap, mostly an edge of absorption, by 0.7 eV on average, and was usually too wide."}, "notes": ["Whether the gap is direct is judged in the zone of the magnetic cell, which is twice as large as the crystal's primitive cell and folds its bands.", "Excitations within a partly filled d shell can absorb light far below this gap.", "The remaining notes are on the crystal's structure and ground state.", "r²SCAN+U can choose the wrong magnetic order, or give one to a crystal that really has none.", "With a U, an order of the d orbitals can distort a crystal far more than it really does."], "caution": "The crystal's structure or ground state is in some doubt; see the notes after the results.", "values": {"band_gap_eV": 3.35, "gap_type": "indirect, but nearly direct", "least_direct_gap_eV": 3.37, "sizes_of_the_largest_moments_within_atomic_spheres_μB": {"Co": 2.78, "O": 0.32}}, "structure": {"cell": {"a": 3.513, "b": 11.139, "c": 7.743, "beta": 102.74}, "sites": [["Ba", "2a", 0.1046, 0, 0.2245], ["Ba", "2a", 0.1363, 0.3528, 0.2748], ["Y", "2a", 0.2123, 0.6513, 0.4019], ["Co", "2a", 0.4313, 0.2431, 0.9103], ["O", "2a", 0.0422, 0.6699, 0.0826], ["O", "2a", 0.2853, 0.0224, 0.5847], ["O", "2a", 0.3198, 0.2849, 0.6563], ["O", "2a", 0.348, 0.6725, 0.6861], ["O", "2a", 0.4832, 0.8877, 0.9928]], "relaxed_in": "r²SCAN+U (U = 2.3 eV on Co)", "starting_structure": "a calculated one from the Alexandria database"}, "ground_state": {"method": "r²SCAN+U", "program": "dft", "energy_above_hull_meV_per_atom": 77, "band_gap_eV": 2.04, "magnetic_order": "antiferromagnetic"}, "notes_on_the_results": {"notes": ["The remaining notes are on the crystal's structure and ground state.", "The crystal's relaxation began in space group Cmc2_1 with 18 atoms in the primitive cell, and didn't keep that symmetry.", "Another structure of this formula, one from the Materials Project in space group P2_1/c, lies 76 meV per atom below the crystal."]}, "run_times": {"this_property": ["HSE06 single point with band energies (36 atoms, 12 k-points, bands at 6 k-points, spin-polarised): 53 s on 32 vCPUs (AMD EPYC)."]}}